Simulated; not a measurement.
{"formula": "BaGeO3", "space_group": "P2_12_12_1", "property": "point defect", "of": {"defect": "Al on Ge's site"}, "method": {"name": "r²SCAN supercell at one k-point, searched from several starting structures in PBEsol, relaxed in VASP, given its energies by single points in our DFT code, corrected for its size, and set against HSE06's band edges", "program": "VASP 6.6.1 for the supercells' structures, with our DFT code for their energies, our DFT code for the band edges and the permittivity, and pydefect 0.10.1 for the correction", "known_error": "Twenty-four acceptors' levels were 0.26 eV from measured ones on average, and mostly too deep; formation energies were 0.5 eV off for Schottky and Frenkel pairs, nearly all in halides, and a like calculation of neutral oxygen vacancies was 0.8 eV off. All those tests but the oxygen vacancies' had VASP's energies for the supercells, and not our DFT code's. The cells weren't relaxed again in our DFT code, which would usually change the energies only slightly. A capture's relaxation and emission peak are more sensitive to that."}, "notes": ["Charges from +1 to −1 were calculated, in a supercell of 80 atoms whose images lie 10.9 Å apart. There, at one mean-value k-point, away from Γ, VASP relaxed nine defect structures with PBEsol, and then, with r²SCAN, the best at each charge that the defect held. A relaxation stops, often at its first step in the second functional, once it is predicted to gain under 4 meV more in the first or 8 meV in the second, and that gain is counted. One that runs out of steps may have up to 50 meV left. The size correction (after Kumagai and Oba) uses a static permittivity of 10.2 to 11.7 by axis.", "The remaining notes are on the crystal's structure and ground state.", "A real form can lie above another if it is made at high pressure or temperature. DFT can also misrank two forms, as r²SCAN puts rutile above anatase, and hcp Co above bcc.", "The gap in r²SCAN is typically 20 to 30% too narrow, by our tests."], "values": {"host_band_gap_eV": 5.49, "stable_charges": [1, 0, -1], "transition_levels": [{"charges": "+1/0", "above_valence_band_eV": 0.95, "below_conduction_band_eV": 4.54}, {"charges": "0/-1", "above_valence_band_eV": 1.63, "below_conduction_band_eV": 3.86}], "formation_energy_with_fermi_level_at_valence_band_top_eV": {"+1": null, "0": 2.1, "-1": 3.73}, "formation_energy_with_fermi_level_in_mid_gap_eV": 0.98, "growth_for_these_energies": {"favours_the_defect": "most", "chemical_potentials_from_elements_at_0_K_eV": {"Al": -6.71, "Ge": -3.65}, "in_equilibrium_with": ["O₂ gas at 1000 K and 1 bar", "solid Ba₂GeO₄ from the Materials Project", "solid Ba₃Al₁₀GeO₂₀ (structure by analogy)"]}, "unpaired_electrons": {"+1": null, "0": 1, "-1": 0}, "capture_of_a_carrier": {"charge_before": 0, "captures": "electron", "zero_phonon_line_eV": 3.86, "relaxation_energy_eV": null, "mean_phonon_energy_meV": null, "huang_rhys_factor": null, "classical_barrier_to_nonradiative_capture_eV": null, "emission_peak_if_radiative_eV": null, "emission_width_at_300_K_eV": null}}, "structure": {"cell": {"a": 4.625, "b": 5.735, "c": 12.875}, "sites": [["Ba", "4a", 0.2237, 0.1828, 0.3606], ["Ge", "4a", 0.1742, 0.8074, 0.5762], ["O", "4a", 0.2099, 0.2865, 0.9492], ["O", "4a", 0.2368, 0.1026, 0.5884], ["O", "4a", 0.2443, 0.6156, 0.6757]], "relaxed_in": "r²SCAN", "starting_structure": "a calculated one from the Materials Project"}, "ground_state": {"method": "r²SCAN", "program": "our DFT code", "energy_above_hull_meV_per_atom": 15, "magnetic_order": "none"}, "notes_on_the_results": {"notes": ["Aligned by the mean electrostatic potential, HSE06's valence-band top lies 0.80 eV below r²SCAN's, and its conduction-band bottom 0.34 eV above r²SCAN's, whose gap is 4.35 eV with the supercell's settings. Unless it is said below, a deep level stays put while those edges move, so its depth changes by that edge's shift.", "The formation energies and levels are from single points in our DFT code with r²SCAN, at the same k-point, on the structures that VASP relaxed: the perfect cell's and the defect's at charges of +1, 0 and −1. The elements' energies are our DFT code's too, as the chemical potentials are. The structures, the spins, the orbitals that decide which states count and the relaxation that follows a capture are VASP's. So are r²SCAN's own gap and band edges above, and the energy by which the perfect crystal traps a carrier, which therefore compares only roughly with the energies here.", "At a charge of −1, it has 4 O at 1.73 to 1.80 Å, where Ge had 4 O at 1.72 to 1.81 Å. At a charge of 0, with one unpaired electron and 94% of the atoms' spin on two O, it has 4 O at 1.75 Å, where Ge had 4 O at 1.72 to 1.81 Å, and one O atom has moved 0.9 Å off its site. At a charge of +1, it has 4 O at 1.70 to 1.77 Å, where Ge had 4 O at 1.72 to 1.81 Å, and lies 0.3 Å off the site, and one O atom has moved 1.5 Å off its site.", "At a charge of 0 the defect can capture an electron from the conduction-band bottom, which frees 3.86 eV. The energy that the atoms then give to phonons is too sensitive to the small forces that were left on the initial structure, so it isn't given, and nor is what follows from it. Any error in HSE06's gap passes into these energies. The electron is taken from its band's edge, though by this method it first traps itself in this crystal, by perhaps 0.24 eV, which would lower the zero-phonon line by as much.", "O₂ is taken as no richer than at 1000 K and 1 bar, and all else is at 0 K. With the Fermi level less than 1.76 eV below the conduction-band bottom its energy is below zero, so it would form until it had pushed the Fermi level back.", "By this method, the last hole at a charge of +1 is bound hardly more deeply, if at all, than one that traps itself in the perfect crystal, which gains 0.87 eV with its self-interaction avoided. So it may belong or pass to the host, and that charge may not be stable. This Al has no valence electron left to give once the defect's charge is −1, so at +1 the further holes are on the host's atoms, some of which may have formed a new bond. Only the nearest neighbours are listed, so longer bonds may be left out. HSE06 often makes so wide a gap too narrow, by a few tenths of an eV or, in the widest, by over 2 eV, so levels may lie further from one edge or both than is given, and one just inside the true gap may be missed. The edges' error also passes into the formation energies of charged states, and of those with a shallow or localised carrier.", "With two or more holes, this defect may have a lower structure than the search found, since two O atoms can then bond, and not every pair was tried. So the values that this is likeliest to change aren't given, and the others are for the structures that were found.", "The remaining notes are on the crystal's structure and ground state.", "The crystal lies 15 meV per atom above another structure of this formula, one from OQMD in space group C2/c."]}, "run_times": {"this_property": ["Our DFT code, r²SCAN single point, 5 runs: from 19 s (20 atoms, 24 k-points) to 2.2 min (80 atoms, 1 k-point, spin-polarised) on 4 vCPUs (Intel Xeon), summing to 5.1 min.", "Our DFT code, HSE06 single point with band energies (20 atoms, 18 k-points, bands at 2 k-points): 2.7 min on 16 vCPUs (Intel Xeon).", "Our DFT code, r²SCAN single point with band energies (20 atoms, 64 k-points, bands at 4 k-points): 25 s on 4 vCPUs (Intel Xeon 6975P-C).", "Our DFT code, r²SCAN DFPT Γ-point phonons, permittivity and Born charges with their ground state (20 atoms, 24 k-points, further k-points of its own for the field's response): 7.3 min on 4 vCPUs (Intel Xeon Platinum 8259CL).", "pydefect, finite-size charge corrections, 10 runs: 2 to 3 s each on 4 vCPUs (AMD EPYC), summing to 27 s.", "Its runs, timed or not, include those on the perfect crystal, and any on an element, but not those behind its hull of competing phases."]}}